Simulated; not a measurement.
{"formula": "Ga2S3", "space_group": "Cm", "property": "dielectric response", "method": {"name": "r²SCAN perturbation theory for the field, and r²SCAN+rVV10 finite displacements for the vibrations, at 0 K", "program": "dft", "known_error": "In our tests against measurements, in r²SCAN, electronic permittivities of main-group and closed-shell compounds were typically 4% too high (65 crystals), and static ones under 20 were 4% off (85, mostly measured at room temperature)."}, "notes": ["The indices and the reflectance, at normal incidence, hold well below the gap and above the vibrations, and the polarisability is by Clausius and Mossotti's relation. A single permittivity is a mean over directions, and the single index and the reflectance follow from the mean electronic permittivity. The principal indices are listed lowest first, and the birefringence is their spread.", "Tensors have x along a and y in the plane of a and b, and a Born tensor is that of the atom at its site's listed position, with a row for each direction of the field. An element's sites are numbered in the structure's order.", "The listed frequencies are harmonic, at Γ and transverse, with each degenerate set given once. Stability away from Γ wasn't calculated.", "The static permittivity is for a cell that keeps its shape, so it leaves out any part from a piezoelectric strain.", "The remaining notes are on the crystal's structure and ground state.", "The gap in r²SCAN+rVV10 is typically 20 to 30% too narrow, by our tests."], "caution": "The crystal's structure or ground state is in some doubt; see the notes after the results.", "values": {"static_permittivity": 8.13, "electronic_permittivity": 4.93, "ionic_permittivity": 3.2, "refractive_index": 2.22, "principal_refractive_indices": [2.143, 2.244, 2.269], "birefringence": 0.126, "reflectance_below_the_gap": 0.143, "electronic_polarisability_Å3_per_formula_unit": 15.8, "static_permittivity_tensor": [[6.73, 0, 0.17], [0, 10.6, 0], [0.17, 0, 7.01]], "electronic_permittivity_tensor": [[4.6, 0, 0.06], [0, 5.15, 0], [0.06, 0, 5.03]], "born_charges_e": [{"site": "Ga1", "mean": 2.53, "tensor": [[2.11, 0, 0.98], [0, 2.75, 0], [-0.98, 0, 2.73]]}, {"site": "Ga2", "mean": 2.48, "tensor": [[1.84, 0, -0.28], [0, 2.75, 0], [0.66, 0, 2.87]]}, {"site": "Ga3", "mean": 2.5, "tensor": [[2.56, 0, 0.2], [0, 2.8, 0], [0.6, 0, 2.15]]}, {"site": "Ga4", "mean": 2.5, "tensor": [[2.43, 0, -0.74], [0, 2.65, 0], [-0.19, 0, 2.43]]}, {"site": "S1", "mean": -1.4, "tensor": [[-1.64, 0, -0.51], [0, -0.89, 0], [-0.78, 0, -1.68]]}, {"site": "S2", "mean": -1.65, "tensor": [[-1.75, 0, 0.58], [0, -2.23, 0], [0.26, 0, -0.97]]}, {"site": "S3", "mean": -1.73, "tensor": [[-0.91, 0, 0.34], [0, -2.29, 0], [-0.03, 0, -1.98]]}, {"site": "S4", "mean": -1.83, "tensor": [[-1.9, 0, 0.37], [0, -2.34, 0], [0.8, 0, -1.25]]}, {"site": "S5", "mean": -1.85, "tensor": [[-1.64, 0, -0.89], [0, -2.31, 0], [-0.55, 0, -1.61]]}, {"site": "S6", "mean": -1.55, "tensor": [[-1.09, 0, -0.04], [0, -0.89, 0], [0.21, 0, -2.68]]}], "infrared_active_frequencies_cm-1": [63, 66, 84, 84, 91, 92, 101, 109, 148, 152, 158, 252, 262, 266, 276, 293, 308, 313, 321, 333, 348, 354, 365, 378, 408, 416, 430], "permittivity_that_each_adds": [0.0, 0.2, 0.66, 0.07, 0.03, 0.07, 0.01, 0.07, 0.03, 0.12, 0.01, 0.04, 0.31, 0.05, 0.04, 0.48, 0.05, 0.08, 0.03, 0.27, 0.08, 0.31, 0.05, 0.02, 0.02, 0.09, 0.02], "other_optical_frequencies_cm-1": [], "highest_polar_longitudinal_frequency_cm-1": 438}, "measured": ["Measured on Ga2S3 (γ, F-43m): electronic permittivity 5.8 (298 K, infrared reflectivity).", "Measured on Ga2S3 (Cc): highest zone-centre phonon 407 cm⁻¹ (powder, Raman scattering).", "Measured on Ga2S3 (Cc): highest zone-centre phonon 411 cm⁻¹ (powder, infrared spectroscopy).", "Measured on Ga2S3 (β, monoclinic, Cc): size of the birefringence 0.0239 (single crystal).", "Measured on Ga2S3 (γ, F-43m): static permittivity 7.5 (298 K, infrared reflectivity).", "Measured on Ga2S3 (γ, F-43m): zone-centre LO phonon 10.8 THz (298 K, infrared reflectivity)."], "structure": {"cell": {"a": 15.758, "b": 3.666, "c": 8.907, "beta": 114.42}, "sites": [["Ga", "2a", 0, 0, 0], ["Ga", "2a", 0.0603, 0, 0.418], ["Ga", "2a", 0.296, 0, 0.6751], ["Ga", "2a", 0.6419, 0, 0.8133], ["S", "2a", 0.1999, 0, 0.4146], ["S", "2a", 0.2399, 0, 0.8783], ["S", "2a", 0.5289, 0, 0.5553], ["S", "2a", 0.5967, 0, 0.0264], ["S", "2a", 0.8942, 0, 0.7275], ["S", "2a", 0.9368, 0, 0.1767]], "relaxed_in": "r²SCAN+rVV10", "starting_structure": "a calculated one from the Alexandria database"}, "ground_state": {"method": "r²SCAN+rVV10", "program": "dft", "energy_above_hull_meV_per_atom": 21, "magnetic_order": "none"}, "notes_on_the_results": {"notes": ["Of the 3.20 that the ions add to the mean permittivity, 0.66 comes from the vibration at 84 cm⁻¹ (kinetic energy 71% S and 29% Ga), 0.48 from that at 293 cm⁻¹ (73% S and 27% Ga) and 0.31 from that at 354 cm⁻¹ (76% S and 24% Ga). The lowest vibration that adds 0.1 or more is at 66 cm⁻¹ (61% S and 39% Ga), and adds 0.20. The polar vibrations' mean frequency, weighted by what each adds and taken over inverse squares, is 128 cm⁻¹.", "The lowest optical vibration's kinetic energy is 70% S and 30% Ga, and the highest one's 73% S and 27% Ga.", "The remaining notes are on the crystal's structure and ground state.", "The crystal lies 21 meV per atom above another structure of this formula, a measured one (COD 8101056) in space group Cc."]}, "run_times": {"this_property": ["r²SCAN+rVV10 finite-difference Γ-point phonons with their ground state (10 atoms, 81 k-points): 88 s on 16 vCPUs (AMD EPYC).", "r²SCAN DFPT permittivity and Born charges with their ground state (10 atoms, 81 k-points, further k-points of its own for the field's response): 31 s on 16 vCPUs (AMD EPYC).", "Together these used 32 vCPU-minutes."]}}